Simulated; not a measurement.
{"formula": "TlPd2Se3", "space_group": "P-3m1", "property": "band gap under pressure", "method": {"name": "r²SCAN, from cells of slightly less and more volume with the shape and atoms relaxed, at 0 K", "program": "dft", "known_error": "In our tests of r²SCAN on nine mostly stiff crystals without moments, the gap's dE/d ln V was on average 1.0 eV from the measured one and its dE/dP 7 meV per GPa, though a soft crystal's error per GPa can be many times that."}, "notes": ["The slopes leave out spin–orbit coupling, which can change them."], "caution": "The crystal's structure or ground state is in some doubt; see the notes after the results.", "structure": {"cell": {"a": 7.414, "c": 5.957}, "sites": [["Tl", "2d", "1/3", "2/3", 0.3551], ["Pd", "1a", 0, 0, 0], ["Pd", "3e", 0.5, 0, 0], ["Se", "6i", 0.1694, 0.8306, 0.7853]], "relaxed_in": "r²SCAN", "starting_structure": "a calculated one from the Materials Project"}, "values": {"gap_slope_with_pressure_meV_per_GPa": -308, "gap_slope_with_log_volume_eV": 7.53, "least_direct_gap_slope_with_log_volume_eV": 3.66, "hydrostatic_bulk_modulus_GPa": 24.5}, "ground_state": {"method": "r²SCAN", "program": "dft", "energy_above_hull_meV_per_atom": 0, "band_gap_eV": 0.22, "band_gap_with_spin_orbit_eV": 0.19, "magnetic_order": "none"}, "notes_on_the_results": {"notes": ["With 1% less and more volume (steps of 0.01 in ln V), and the shape and atoms relaxed, the pressure changes by +0.26 and −0.23 GPa, which is a bulk modulus of 24.5 GPa. Each 1% of volume changes a by 0.06% and c by 0.87%.", "The r²SCAN gap changes by −76 meV when squeezed and by +74 meV when stretched, so dE/d ln V is 7.53 eV and dE/dP is −308.1 meV per GPa.", "The least direct gap changes by −37 meV when squeezed and by +37 meV when stretched, so its dE/d ln V is 3.66 eV and its dE/dP is −149.7 meV per GPa.", "The remaining notes are on the crystal's structure and ground state.", "Without spin–orbit coupling, a narrow gap in r²SCAN of a compound of Sb, Te, Hg or Tl can be too wide as well as too narrow."]}, "run_times": {"this_property": ["r²SCAN relaxation in a fixed cell, 5 runs (12 atoms, 175 k-points): from 9 s (1 step) to 16 s (4 steps) on 16 vCPUs (AMD EPYC), summing to 55 s.", "r²SCAN single point with band energies, 3 runs (12 atoms, bands at 79 k-points): from 12 s to 17 s (both of those: 150 k-points) on 16 vCPUs (AMD EPYC), summing to 43 s.", "Together these used 26 vCPU-minutes."]}}